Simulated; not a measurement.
{"formula": "SrIrTeO6", "space_group": "P-31c", "property": "magnetic ordering temperature, exchange couplings and magnons", "method": {"name": "r²SCAN fit to collinear orders' energies, with a classical Monte Carlo", "program": "The DFT code and UppASD 6.0.2", "known_error": "On insulators in our tests, it came within a quarter of the measured ordering temperature for 8 of 17, and was mostly too high."}, "notes": ["These values belong to the calculated collinear order, which may well not be the real one, and another order would have others.", "The couplings are from the energies of collinear orders, with the relaxed crystal held. 10 runs were made, in cells of up to 36 atoms. The k-meshes have 40 to 75 points. The order's distortion, which is averaged out of the structure, is left out of these runs too. It lowers the calculated order, so the model can understate that order's stability and its ordering temperature.", "The Curie–Weiss temperature is much rougher than an ordering temperature, and can have the wrong sign where couplings compete.", "With the same couplings, quantum spins S would have mean-field and Curie–Weiss temperatures (S + 1)/S times as large as these classical ones.", "The values leave out spin–orbit coupling.", "The remaining notes are on the crystal's structure and ground state.", "The magnetic orders were compared without spin–orbit coupling, which is strong on Ir, and can change which is lowest.", "r²SCAN can choose the wrong magnetic order, or give one to a crystal that really has none."], "caution": "Some of these results are doubtful; see the notes after them.", "structure": {"cell": {"a": 5.256, "c": 10.735}, "sites": [["Sr", "2b", 0, 0, 0], ["Ir", "2c", "1/3", "2/3", 0.25], ["Te", "2d", "2/3", "1/3", 0.25], ["O", "12i", 0.007, 0.3754, 0.6496]], "relaxed_in": "r²SCAN", "starting_structure": "a calculated one from the Alexandria database"}, "values": {"neel_temperature_K": null}, "ground_state": {"method": "r²SCAN", "program": "dft", "energy_above_hull_meV_per_atom": 28, "magnetic_order": "antiferromagnetic", "kind_of_order_is_decided_in_this_method": false}, "notes_on_the_results": {"notes": ["The fit is too poor for any of the figures below to be given as a value. Such a misfit comes from couplings of more than two spins, from orbitals that are filled differently in different orders, or from longer couplings than could be fitted.", "They are fitted to E = −Σ J e·e over pairs of unit vectors, so a positive J favours parallel spins. There are 3 couplings, out to 8.1 Å, which take in those of longer bonds. Of the couplings, 2 are too small to tell from none, and taken as none. The fit misses the energies by 2.1 meV per spin, where those energies span 14 meV per spin. The spins are Ir 1.0 μB, by the orders' net moments.", "The chief couplings in meV, each with the first atom's number of such neighbours: Ir–Ir +2.58 (6 at 5.26 Å).", "All of one atom's couplings add up to: Ir +15.5 meV.", "In the model this order is stable against every small turn, so no spiral, canting or other order lies lower.", "In a classical Monte Carlo (UppASD) it orders at 30 K, against 60 K in mean field. In one direction its order has next to no stiffness, since its layers or chains are hardly coupled or since couplings cancel, and a lone layer or chain of such spins never quite orders. So the Monte Carlo's figure is only an estimate: the temperature at which the order spreads across the finite sample that was simulated, or across one of its layers. Whether and where the real crystal orders would depend on its anisotropy and on quantum fluctuations, which are left out. The Curie–Weiss temperature is +60 K for these classical spins.", "Magnons, by UppASD's linear spin-wave theory without anisotropy: their band is 47 meV wide, and a softer mode lies below the long waves, so no speed is given for them.", "The remaining notes are on the crystal's structure and ground state.", "The magnetic order is undecided, since the lowest states are too close to rank with confidence.", "The gap depends on the order: in r²SCAN and on the same k-points, another state, with a net moment of 1.0 μB per formula unit, has a gap that is 0.10 eV narrower.", "A distortion to a lower symmetry strains the crystal by up to 1.5% and shifts atoms by up to 0.05 Å, which is averaged out in the structure that is given.", "Without a U, the gap in r²SCAN of a compound with moments on an open d shell can be several times too narrow."]}, "run_times": {"this_property": ["r²SCAN single point, 2 runs (18 atoms, 75 k-points, spin-polarised): 14 to 22 s each on 4 vCPUs (AMD EPYC).", "r²SCAN single point, 8 runs (36 atoms, spin-polarised): from 12 s (48 k-points) to 68 s (40 k-points) on 16 vCPUs (AMD EPYC), summing to 4.0 min.", "UppASD, classical Heisenberg Monte Carlo temperature scan with the model's ground state and spin waves (2 spins and 6 couplings per cell, supercells of some thousands of spins): 26 s on 16 vCPUs (AMD EPYC).", "Together these used 73 vCPU-minutes."]}}